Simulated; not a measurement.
{"material": "Y₂Au on F-terminated diamond(001)", "family": "contacts to diamond", "design": {"semiconductor": "diamond", "face": "(001)", "contact": "Y2Au", "termination": "F"}, "name": "Y₂Au on F-terminated diamond(001)", "semiconductor": "diamond", "semiconductor_face": "(001)", "contact": "Y2Au", "contact_structure": "relaxed from COD 2018284", "contact_space_group": "Pnma", "spin": "none, so any magnetic order is left out", "terminating_element": "F", "segregated_element": null, "method": "Periodic cells of alternating semiconductor and contact, each with two interfaces and its own orientation of the contact, which takes the strain. The learned potential PET-MAD chose each cell's endings and arrangement. Our DFT code then relaxed all but the semiconductor's middle in r²SCAN (PAW, 480 eV). A barrier joins r²SCAN's Fermi level to the bulk's HSE06 band edges through the electrostatic potential in that middle, with spin–orbit coupling in the valence edge. It and the interface energy are means of the cell's two interfaces. The interface energy is against the bulk semiconductor and the strained contact, whose strain energy is the learned potential's, at the chemical potentials given, which are in the middle of any range that is left free, and against the pure element for any added atoms. That with no reservoir has each cell at the potentials that favour it least, of those that the two crystals allow. A relaxation has settled once its forces are under 0.12 eV/Å and the next step promises under 0.03 eV, or once they are under 0.35 eV/Å and two steps have gained under 0.03 eV.", "check_against_measurements": {"summary": "This method failed its comparison with measurements on such contacts. Against published hole barriers of 38 contacts on bare or terminated diamond, it was 0.62 eV off (root mean square), and 0.31 eV too high on average. The difference between two contacts or terminations was 0.66 eV off, which ties with the 0.67 eV of predicting none. Compounds and interface energies are unchecked. That comparison came before terminated faces were made to keep their order, and a rerun of most of those cases was no better. The calculated gap is 5.30 eV, against a measured 5.47 (as quoted by Baumann and Nemanich, Journal of Applied Physics 83, 2072, 1998). So these values are this method's, and aren't known to be a real contact's.", "properties": {}}, "notes": ["with one cell, the barrier is that of the arrangement found, and another search could give a different one", "the interface energy includes the added atoms' binding, against their own gas or crystal, so it can be negative", "every interface is clean and at 0 K; the search lets the outer 3 to 4 Å of each crystal mix, which for a reactive metal can take up most or all of the contact, as that may be only 11 Å thick", "the search is short and can miss the lowest arrangement, and the barriers have no image lowering or band bending", "the k-mesh is shifted to leave out the zone's centre, so states at a band's very edge aren't sampled; a negative barrier means that the Fermi level lies in the band, and its size is rough", "VASP supplied the band edges' small steps from the k-mesh to the true extrema, and the spin–orbit shift", "each face has one terminating atom for each of its outer atoms, and the search favoured arrangements that keep that layer on it under the contact"], "electron_barrier_eV": 0.58, "hole_barrier_eV": 4.72, "hse06_band_gap_eV": 5.3, "interface_energy_J_per_m2": -3.15, "interface_energy_with_no_reservoir_J_per_m2": -3.15, "values_are": "means over the cells", "cells_without_a_result": 0, "barrier_standard_error_eV": 0.23, "barrier_standard_error_is": "from the 0.23 eV by which such a contact's cells usually scatter", "chemical_potentials_against_the_elements_eV": {"C": 0.0, "Y": -0.55, "Au": -1.1}, "cells": [{"contact_face": "(001)", "contact_strains_percent": [5.7, 1.2], "area_angstrom2": 38.0, "formula": "C120Au6F12Y12", "electron_barrier_eV": 0.58, "hole_barrier_eV": 4.72, "interface_energy_J_per_m2": -3.15, "k_mesh": [6, 4, 1], "largest_force_eV_per_angstrom": 0.302, "relaxation_settled": true, "thickest_mixed_layer_angstrom": 0.0, "contact_atoms": 18, "contact_atoms_over_3.6_angstrom_from_the_semiconductors": 18, "structure_from_the_learned_potential": {"lattice_angstrom": [[5.035, 0.0, 0.0], [0.0, 7.553, 0.0], [1.273, -3.624, 34.503]], "species": ["Y", "Y", "Au", "Au", "Y", "Y", "F", "F", "F", "F", "F", "F", "C", "C", "C", "C", "C", "C", "C", "C", "C", "C", "C", "C", "C", "C", "C", "C", "C", "C", "C", "C", "C", "C", "C", "C", "C", "C", "C", "C", "C", "C", "C", "C", "C", "C", "C", "C", "C", "C", "C", "C", "C", "C", "C", "C", "C", "C", "C", "C", "C", "C", "C", "C", "C", "C", "C", "C", "C", "C", "C", "C", "C", "C", "C", "C", "C", "C", "C", "C", "C", "C", "C", "C", "C", "C", "C", "C", "C", "C", "C", "C", "C", "C", "C", "C", "C", "C", "C", "C", "C", "C", "C", "C", "C", "C", "C", "C", "C", "C", "C", "C", "C", "C", "C", "C", "C", "C", "C", "C", "C", "C", "C", "C", "C", "C", "C", "C", "C", "C", "C", "C", "F", "F", "F", "F", "F", "F", "Y", "Y", "Au", "Au", "Y", "Y", "Y", "Au", "Y", "Y", "Au", "Y"], "cartesian_positions_angstrom": [[2.523, 2.993, -14.862], [0.007, 0.089, -14.258], [0.001, 4.77, -13.924], [2.523, 0.962, -13.019], [2.52, 5.664, -12.406], [-0.003, 2.634, -11.987], [1.268, 6.291, -10.128], [3.774, 6.278, -10.127], [1.267, 3.796, -10.122], [3.775, 3.802, -10.121], [3.808, 1.259, -10.107], [1.237, 1.251, -10.107], [1.715, 6.288, -8.805], [3.323, 6.292, -8.805], [1.713, 1.257, -8.798], [1.715, 3.773, -8.784], [3.333, 1.261, -8.802], [3.325, 3.777, -8.787], [1.33, -0.005, -8.036], [1.326, 5.035, -8.029], [1.332, 2.512, -8.024], [3.699, 7.554, -8.033], [3.705, 2.515, -8.027], [3.707, 5.036, -8.032], [-0.002, 5.036, -7.21], [-0.001, 7.554, -7.216], [0.002, 2.516, -7.203], [2.513, -0.0, -7.041], [2.519, 2.522, -7.028], [2.517, 5.037, -7.041], [5.033, 3.778, -6.277], [-0.007, 1.257, -6.276], [0.006, 6.296, -6.285], [2.513, 6.293, -6.185], [2.52, 3.783, -6.177], [2.515, 1.259, -6.18], [1.246, 6.299, -5.336], [1.244, 1.258, -5.341], [3.79, 6.293, -5.346], [3.789, 3.779, -5.337], [1.248, 3.776, -5.339], [3.784, 1.257, -5.335], [3.789, 2.519, -4.447], [1.246, 7.556, -4.446], [3.79, 7.55, -4.447], [1.246, 2.518, -4.448], [1.245, 5.038, -4.449], [3.79, 5.037, -4.449], [2.518, 0.0, -3.561], [2.518, 2.518, -3.561], [2.518, 5.036, -3.561], [0.0, 0.0, -3.561], [0.0, 2.518, -3.561], [0.0, 5.036, -3.561], [2.518, 1.259, -2.67], [2.518, 3.777, -2.67], [2.518, 6.294, -2.67], [0.0, 1.259, -2.67], [0.0, 3.777, -2.67], [5.036, 6.294, -2.67], [3.777, 6.294, -1.78], [3.777, 1.259, -1.78], [3.777, 3.777, -1.78], [1.259, 6.294, -1.78], [1.259, 1.259, -1.78], [1.259, 3.777, -1.78], [3.777, 7.553, -0.89], [3.777, 2.518, -0.89], [3.777, 5.036, -0.89], [1.259, 7.553, -0.89], [1.259, 2.518, -0.89], [1.259, 5.036, -0.89], [0.0, 5.036, 0.0], [0.0, 0.0, 0.0], [0.0, 2.518, 0.0], [2.518, 5.036, 0.0], [2.518, 0.0, 0.0], [2.518, 2.518, 0.0], [0.0, 6.294, 0.89], [0.0, 1.259, 0.89], [0.0, 3.777, 0.89], [2.518, 6.294, 0.89], [2.518, 1.259, 0.89], [2.518, 3.777, 0.89], [1.259, 3.777, 1.78], [1.259, 6.294, 1.78], [1.259, 1.259, 1.78], [3.777, 3.777, 1.78], [3.777, 6.294, 1.78], [3.777, 1.259, 1.78], [1.259, 5.036, 2.67], [1.259, 7.553, 2.67], [1.259, 2.518, 2.67], [3.777, 5.036, 2.67], [3.777, 7.553, 2.67], [3.777, 2.518, 2.67], [2.518, 2.518, 3.561], [2.518, 5.036, 3.561], [2.518, 0.0, 3.561], [5.036, 2.518, 3.561], [5.036, 5.036, 3.561], [5.036, 0.0, 3.561], [0.012, 1.259, 4.448], [2.506, 6.294, 4.445], [0.01, 6.293, 4.446], [2.507, 3.776, 4.447], [0.012, 3.778, 4.448], [2.504, 1.259, 4.446], [3.776, 6.295, 5.286], [3.777, 3.776, 5.289], [3.774, 1.264, 5.288], [1.259, 1.259, 5.39], [1.26, 3.775, 5.388], [1.258, 6.298, 5.386], [3.775, 0.001, 6.142], [3.776, 5.035, 6.147], [3.775, 2.523, 6.153], [1.261, 0.001, 6.317], [1.256, 5.036, 6.313], [1.254, 2.519, 6.318], [2.59, 7.557, 7.135], [4.963, 7.552, 7.13], [4.964, 5.038, 7.14], [2.586, 5.032, 7.137], [4.962, 2.519, 7.143], [2.584, 2.522, 7.14], [2.97, 6.294, 7.895], [4.576, 1.256, 7.901], [2.972, 1.262, 7.904], [4.581, 6.296, 7.901], [2.972, 3.779, 7.919], [4.586, 3.779, 7.92], [5.026, 1.249, 9.219], [2.529, 1.252, 9.226], [2.527, 6.292, 9.236], [2.521, 3.786, 9.24], [0.0, 6.292, 9.236], [0.008, 3.791, 9.237], [3.782, 7.451, 11.13], [1.271, 4.38, 11.58], [1.265, 1.554, 12.17], [3.781, 5.294, 13.082], [3.787, 2.416, 13.416], [1.27, 7.069, 14.01], [1.269, 3.414, 15.377], [3.79, 1.237, 16.048], [3.788, 5.863, 16.116], [1.273, 0.57, 17.544], [1.268, 5.197, 17.611], [3.796, 3.02, 18.278]]}, "structure_relaxed_in_r2scan": {"lattice_angstrom": [[5.035, 0.0, 0.0], [0.0, 7.553, 0.0], [1.263, -3.654, 35.184]], "species": ["Y", "Y", "Au", "Au", "Y", "Y", "F", "F", "F", "F", "F", "F", "C", "C", "C", "C", "C", "C", "C", "C", "C", "C", "C", "C", "C", "C", "C", "C", "C", "C", "C", "C", "C", "C", "C", "C", "C", "C", "C", "C", "C", "C", "C", "C", "C", "C", "C", "C", "C", "C", "C", "C", "C", "C", "C", "C", "C", "C", "C", "C", "C", "C", "C", "C", "C", "C", "C", "C", "C", "C", "C", "C", "C", "C", "C", "C", "C", "C", "C", "C", "C", "C", "C", "C", "C", "C", "C", "C", "C", "C", "C", "C", "C", "C", "C", "C", "C", "C", "C", "C", "C", "C", "C", "C", "C", "C", "C", "C", "C", "C", "C", "C", "C", "C", "C", "C", "C", "C", "C", "C", "C", "C", "C", "C", "C", "C", "C", "C", "C", "C", "C", "C", "F", "F", "F", "F", "F", "F", "Y", "Y", "Au", "Au", "Y", "Y", "Y", "Au", "Y", "Y", "Au", "Y"], "cartesian_positions_angstrom": [[2.52, 2.92, -15.231], [0.002, 0.179, -14.582], [0.002, 4.793, -14.372], [2.52, 1.092, -13.207], [2.519, 5.702, -13.04], [0.004, 2.759, -12.291], [1.257, 6.298, -10.106], [3.778, 6.309, -10.106], [1.24, 3.773, -10.188], [3.797, 3.78, -10.186], [3.793, 1.233, -10.098], [1.246, 1.243, -10.095], [1.709, 6.295, -8.825], [3.324, 6.297, -8.825], [1.708, 1.252, -8.816], [1.743, 3.77, -8.791], [3.329, 1.254, -8.819], [3.292, 3.773, -8.794], [1.336, -0.004, -8.019], [1.338, 5.028, -8.029], [1.34, 2.517, -8.022], [3.703, 7.551, -8.021], [3.696, 2.519, -8.024], [3.695, 5.03, -8.025], [-0.0, 5.032, -7.215], [0.001, 7.552, -7.203], [-0.0, 2.521, -7.213], [2.52, -0.003, -7.034], [2.519, 2.513, -7.028], [2.515, 5.036, -7.033], [5.033, 3.777, -6.286], [0.003, 1.264, -6.284], [-0.001, 6.288, -6.283], [2.516, 6.296, -6.178], [2.517, 3.775, -6.178], [2.52, 1.251, -6.175], [1.247, 6.293, -5.343], [1.248, 1.256, -5.34], [3.786, 6.294, -5.343], [3.79, 3.778, -5.342], [1.242, 3.778, -5.344], [3.792, 1.256, -5.341], [3.79, 2.518, -4.452], [1.245, 7.55, -4.45], [3.79, 7.551, -4.45], [1.245, 2.518, -4.453], [1.246, 5.035, -4.451], [3.789, 5.036, -4.451], [2.518, 0.0, -3.561], [2.518, 2.518, -3.561], [2.518, 5.036, -3.561], [0.0, 0.0, -3.561], [0.0, 2.518, -3.561], [0.0, 5.036, -3.561], [2.518, 1.259, -2.67], [2.518, 3.777, -2.67], [2.518, 6.294, -2.67], [0.0, 1.259, -2.67], [0.0, 3.777, -2.67], [5.036, 6.294, -2.67], [3.777, 6.294, -1.78], [3.777, 1.259, -1.78], [3.777, 3.777, -1.78], [1.259, 6.294, -1.78], [1.259, 1.259, -1.78], [1.259, 3.777, -1.78], [3.777, 7.553, -0.89], [3.777, 2.518, -0.89], [3.777, 5.036, -0.89], [1.259, 7.553, -0.89], [1.259, 2.518, -0.89], [1.259, 5.036, -0.89], [0.0, 5.036, 0.0], [0.0, 0.0, 0.0], [0.0, 2.518, 0.0], [2.518, 5.036, 0.0], [2.518, 0.0, 0.0], [2.518, 2.518, 0.0], [0.0, 6.294, 0.89], [0.0, 1.259, 0.89], [0.0, 3.777, 0.89], [2.518, 6.294, 0.89], [2.518, 1.259, 0.89], [2.518, 3.777, 0.89], [1.259, 3.777, 1.78], [1.259, 6.294, 1.78], [1.259, 1.259, 1.78], [3.777, 3.777, 1.78], [3.777, 6.294, 1.78], [3.777, 1.259, 1.78], [1.259, 5.036, 2.67], [1.259, 7.553, 2.67], [1.259, 2.518, 2.67], [3.777, 5.036, 2.67], [3.777, 7.553, 2.67], [3.777, 2.518, 2.67], [2.518, 2.518, 3.561], [2.518, 5.036, 3.561], [2.518, 0.0, 3.561], [5.036, 2.518, 3.561], [5.036, 5.036, 3.561], [5.036, 0.0, 3.561], [0.008, 1.26, 4.45], [2.508, 6.294, 4.451], [0.01, 6.294, 4.452], [2.512, 3.776, 4.451], [0.009, 3.777, 4.45], [2.511, 1.26, 4.451], [3.776, 6.292, 5.293], [3.779, 3.771, 5.289], [3.778, 1.265, 5.29], [1.259, 1.256, 5.391], [1.26, 3.779, 5.391], [1.259, 6.292, 5.392], [3.775, 0.002, 6.137], [3.776, 5.029, 6.143], [3.779, 2.519, 6.146], [1.258, -0.004, 6.319], [1.261, 5.037, 6.324], [1.268, 2.518, 6.316], [2.597, 7.546, 7.128], [4.954, 7.55, 7.128], [4.956, 5.039, 7.135], [2.599, 5.044, 7.138], [4.965, 2.516, 7.126], [2.6, 2.517, 7.136], [3.001, 6.299, 7.906], [4.583, 1.262, 7.92], [2.972, 1.255, 7.922], [4.552, 6.297, 7.896], [2.968, 3.777, 7.935], [4.588, 3.77, 7.929], [5.026, 1.256, 9.213], [2.523, 1.251, 9.213], [2.517, 6.312, 9.306], [2.516, 3.767, 9.214], [-0.007, 6.309, 9.302], [0.004, 3.764, 9.21], [3.782, 7.375, 11.391], [1.263, 4.433, 12.121], [1.264, 1.495, 12.311], [3.78, 5.34, 13.469], [3.781, 2.405, 13.674], [1.263, 7.213, 14.327], [1.264, 3.459, 15.716], [3.782, 1.27, 16.302], [3.782, 5.896, 16.422], [1.264, 0.573, 17.857], [1.265, 5.198, 17.964], [3.782, 3.015, 18.548]]}}], "run_times": ["structure search with the learned potential PET-MAD (150 atoms): 1,082 s on 16 vCPUs (AMD EPYC).", "r²SCAN relaxation in our DFT code (150 atoms): 283 s on 16 vCPUs (AMD EPYC).", "r²SCAN single point in our DFT code (150 atoms): 220 s on 16 vCPUs (AMD EPYC)."]}